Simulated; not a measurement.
{"step": "Sc(Me-amd)Cp2* → ScCp2* + Me-amd*", "covered_by": "Sc*, 21 in the cell, or 10.3 a nm²", "abbreviations": {"Me-amd": "N,N'-dimethylacetamidinate, C4H9N2", "Cp": "cyclopentadienyl, C5H5"}, "face": "Al₃Sc(111)", "about": "Part of a network of reactions for the thermal atomic layer deposition of Al3Sc on itself. The slab was cut from the crystal at rev-vdW-DF2's lattice (a = 4.094 Å), and is 7.3 Å thick, with its lowest 50% of atoms held and Al and Sc outermost. In rev-vdW-DF2 it had the lowest surface energy of 9 endings of 5 low-index faces that aren't polar, each in its smallest cell, at chemical potentials midway between those of the film's equilibria with its two neighbouring solids. In rev-vdW-DF2's tests of this slab with Cl, CO and an adatom, a finer k-mesh than the energies' moved an energy of adsorption by up to 0.03 eV (2.3%), a wider cell (where the site was the same) by 0.04 eV (2.8%), and more held layers by 0.11 eV (7.6%), where the percentages are of those energies' mean size.", "method": "Plane-wave PAW DFT in our DFT code. rev-vdW-DF2 made the structures and vibrations, from starts that learned potentials proposed, and r²SCAN+rVV10, optB88-vdW and RPBE are single points on those structures. optB88-vdW is close kin to rev-vdW-DF2, so their agreement shows little. RPBE has no dispersion, so it binds large fragments too weakly, to the slab and to each other. A star marks what is adsorbed. Energies are electronic, with no zero-point energy unless they say so. PET-MAD ran with D3 dispersion. The slab is Al84Sc28, with its lowest 56 atoms held, in a cell of 2.03 nm² by 30 Å, with a dipole correction. Its k-mesh is 2×2 shifted for structures and 2×2 shifted for energies, which are extrapolated from a Gaussian smearing of 0.2 eV. Each energy had a search for lower electronic states. rev-vdW-DF2's also tested for a magnet, and the other methods have spin only where it found one. But r²SCAN+rVV10, which favours magnets, was tried with spin on this layer in any case. In a bond or a structure the slab's atoms are marked (s) and the layer's (l), and z is from the slab's highest atom under the layer alone. Atoms count as bonded within 1.22 times the sum of their covalent radii plus 0.1 Å, and hollows of different stacking aren't told apart. Wavenumbers are with the slab held still, so by the reduced mass the stretch of a bond to one of its atoms is too low, by up to about half where that atom is much the lighter. The layer is held still too, so the stretch of a heavy atom's bond to one of its light atoms can be several times too low. The layer serves as the surface. Its atoms stay near their places in the lowest arrangement found in which all touch the slab, and none of the slab's moves by over about 1.8 Å. Each energy is taken against that layer alone. Whatever the equation names is added to the whole layer. Whether such a layer would form, or last at a process's temperature, isn't tested here. Each reactant and product is at its lowest found, in a cell of its own with the whole layer.", "the_layer_alone_in_rev-vdW-DF2": {"copies_by_their_bonds": {"Sc to 3 Al": 14, "Sc to 1 Sc": 7}, "contacts_of_bonding_length_between_copies": {"Sc–Sc": 63}}, "search": "The learned potential PET-MAD began 32 scans, and refined the lowest. Another search began from a low pose of Sc(Me-amd)Cp2* that DFT had relaxed. DFT tried only the lowest few paths, and a lower one may exist. Moves between sites are taken to be faster than the step.", "known_errors": ["Against 15 barriers of small molecules on Ru, Rh, Ir and NiAl, derived from measurements (three are those of functionals that match molecular beams, one of them RPBE), the mean absolute error was 0.41 eV (46% of the mean size) in rev-vdW-DF2, 0.50 (55%) in r²SCAN+rVV10, 0.35 (39%) in optB88-vdW and 0.16 (18%) in RPBE. On average rev-vdW-DF2 put the 7 from the gas 0.56 eV (77%) too low, the 5 splittings on the surface 0.29 eV (31%) too low and the 3 recombinations 0.28 eV (22%) too high. In rev-vdW-DF2, 29 differences between them of over 0.2 eV (0.87 on average) were 58% off, and 86% had the right sign. So rev-vdW-DF2 missed our pass mark (0.2 eV and 25%, with differences under 50% off and 85% right in sign). RPBE met it. Trends between faces are barely tested. No measured case had a halogen, a precursor or a large ligand, or was on Mo or a silicide.", "In all 26 whole reactions that were checked against tabulated enthalpies (of metal halides, carbonyls and RuO₄), all four methods put the way from the gaseous precursor to the film too far uphill, by a mean 1.6 to 1.9 eV a molecule (47% to 57% of the mean size). Their spread doesn't show this error, and how it's shared among the steps is unknown.", "That check is of clean faces. Among spectators only two values were checked, water's binding among O on Ru and CO's barrier to burning among O on Rh (with 0.44 of a layer, against the measured 0.5), and the mean absolute error was 0.18 eV (20% of the mean size) in rev-vdW-DF2, 0.33 (37%) in r²SCAN+rVV10, 0.18 (21%) in optB88-vdW and 0.27 (30%) in RPBE. These are too few for a pass.", "A lower arrangement may exist. A fragment that is no step's reactant has seldom had such a start.", "It found one for 1 of the 2 that had none.", "In 14 random cases with no spin in the narrower cells, VASP's r²SCAN+rVV10 gave the saddles' heights over their two ends within 0.008 eV of this program's on average (1.0% of their mean size), and 0.04 eV at worst."], "outcome": "The top is a saddle that was converged on DFT's forces, with a negative curvature along its mode. DFT relaxations from its two sides gave the structures before and after it. Those could stop at 0.05 eV/Å, so either may be a shelf and no true minimum.", "top_above_the_reactants_eV": {"covered": {"rev-vdW-DF2": 1.12, "r²SCAN+rVV10": 0.97, "optB88-vdW": 1.11, "RPBE": 1.38, "range": "0.41 eV, 36% of their mean size (0.15 eV without RPBE)"}}, "top_above_the_free_molecule_eV": {"covered": {"rev-vdW-DF2": -3.06, "r²SCAN+rVV10": -3.2, "optB88-vdW": -3.14, "RPBE": 0.09, "range": "3.29 eV, 139% of their mean size (0.14 eV without RPBE)", "signs": "differ, but only by RPBE's"}}, "rates": {"about": "By transition-state theory, at kT/h over the highest in free energy of the top and the two sides, with no tunnelling, diffusion or count of equivalent paths. Where two fragments meet, a constant is per site, and is to be multiplied by both coverages. The adsorbate's atoms vibrate harmonically on a rigid slab, with imaginary modes and those under 50 cm⁻¹ raised to that, which understates the entropy of what is loosely bound. They leave out the layer's own vibrations and the entropy of its arrangements. The products apart have no energy here, so no rise to them is counted.", "°C": [200, 300, 400], "forward": {"rev-vdW-DF2_zero_point_change_to_the_top_eV": -0.08, "rev-vdW-DF2_prefactor_over_the_top_at_300_°C_per_s": "7.9e+12", "log10_rate_constant_per_s": {"rev-vdW-DF2": [1.7, 3.7, 5.2], "r²SCAN+rVV10": [3.4, 5.1, 6.3], "optB88-vdW": [1.9, 3.9, 5.3], "RPBE": [-1.0, 1.5, 3.3], "range": [4.4, 3.6, 3.0], "range_without_RPBE": [1.7, 1.4, 1.1]}}, "from_the_gas": {"about": "Of an ideal gas that is trapped at every collision, and then either leaves or takes this step, on 15 sites a nm².", "collisions_per_site_and_s_at_10_Pa": [5000.0, 4500.0, 4200.0], "log10_chance_per_collision": {"rev-vdW-DF2": [0.0, 0.0, 0.0], "r²SCAN+rVV10": [0.0, 0.0, 0.0], "optB88-vdW": [0.0, 0.0, 0.0], "RPBE": [-6.9, -7.2, -7.4], "range": [6.9, 7.2, 7.4], "range_without_RPBE": [0.0, 0.0, 0.0]}}}, "in_rev-vdW-DF2": {"apart": {"Sc(Me-amd)Cp2*": "Sc to 4 Sc; N to 1 Sc (×2); C to 3 Sc (×2); C to 1 Sc (×4); H to 1 Sc (×3); C to 2 Sc (×2)"}, "along_the_path": {"before": {"eV_against_the_top_on_the_structures_mesh": -0.14, "parting_Sc1–N6_Å": 2.4, "bonded": "Sc to 1 Sc; C to 1 Sc (×2); H to 1 Sc (×2); N to 2 Sc; C to 3 Sc (×3); N to 3 Sc; H to 2 Sc; C to 2 Sc (×3)"}, "top": {"eV_against_the_top_on_the_structures_mesh": 0.0, "parting_Sc1–N6_Å": 3.03, "bonded": "Sc to 1 Sc; N to 2 Sc; C to 3 Sc (×4); N to 3 Sc; C to 1 Sc; H to 1 Sc; H to 2 Sc; C to 2 Sc (×2)"}, "after": {"eV_against_the_top_on_the_structures_mesh": -1.09, "parting_Sc1–N6_Å": 5.08, "bonded": "N to 2 Sc; C to 3 Sc (×2); N to 3 Sc; C to 1 Sc; H to 1 Sc; C to 2 Sc (×4)"}}, "at_the_top": {"bonds_to_the_slab_Å": {"Sc1–Sc(l)": [3.5], "N6–Sc(l)": [2.2, 2.3], "C7–Sc(l)": [2.33, 2.53, 2.68], "N12–Sc(l)": [2.26, 2.27, 2.3], "C13–Sc(l)": [2.68], "H14–Sc(l)": [2.24], "C27–Sc(l)": [2.33, 2.63, 2.81], "C29–Sc(l)": [2.33, 2.37, 2.47], "H30–Sc(l)": [2.18, 2.19], "C31–Sc(l)": [2.27, 2.4], "C33–Sc(l)": [2.23, 2.58], "C35–Sc(l)": [2.41, 2.41, 2.76]}, "own_bonds_Å": {"Sc1–C2": 2.8, "C2–N6": 1.46, "N6–C7": 1.47, "C7–C8": 1.52, "C7–N12": 1.51, "N12–C13": 1.47, "Sc1–C17": 2.42, "Sc1–C19": 2.42, "C17–C19": 1.43, "Sc1–C21": 2.44, "C19–C21": 1.42, "Sc1–C23": 2.46, "C21–C23": 1.42, "Sc1–C25": 2.45, "C17–C25": 1.42, "C23–C25": 1.42, "Sc1–C27": 2.54, "Sc1–H28": 2.2, "C27–H28": 1.16, "Sc1–C29": 2.23, "C27–C29": 1.5, "Sc1–C31": 2.4, "C29–C31": 1.53, "Sc1–H32": 2.19, "C31–H32": 1.15, "C31–C33": 1.53, "C27–C35": 1.54, "C33–C35": 1.54}, "bader_charge_e": "not given, as its basins were doubtful", "work_function_eV": {"the_layer_alone": 3.72, "with_it": 3.14}, "moment_of_the_cell_μB": 0.88, "wavenumbers_cm-1": "104i 35 47 58 70 106 116 126 132 133 146 173 208 215 226 240 251 263 284 287 306 316 334 341 370 373 389 444 462 473 509 557 593 600 606 606 626 642 696 704 755 761 765 767 785 793 811 827 831 853 857 863 866 880 938 961 995 999 1000 1018 1024 1043 1048 1050 1064 1069 1073 1097 1108 1111 1129 1139 1155 1186 1245 1305 1342 1346 1351 1353 1360 1406 1412 1416 1418 1419 1435 1473 1491 2357 2396 2623 2686 2693 2781 2836 2843 2854 2872 2890 2900 2942 2974 3113 3119 3129 3134 3146"}}, "notes": ["Sc(Me-amd)Cp2* is bound differently on the clean face (C to 1 Sc (×5)), so the two faces' values are of unlike states.", "Sc(Me-amd)Cp2* is taken as it lands from the gas, with no full bond from its Sc to the slab. A form with one may be much lower, and may be the one in which it lands on another face.", "The clean face's top is no saddle.", "The two faces' tops are bound in unlike ways, so their difference includes a change of path."], "doubts": ["Some of these results are doubtful; see the notes after them."], "notes_on_the_results": {"doubts": ["Sc(Me-amd)Cp2* has a moment in r²SCAN+rVV10 that differs from rev-vdW-DF2's by over 2 μB, so that energy may include the slab's own magnetism.", "Sc(Me-amd)Cp2* had the program's warning on its electronic state: lower energy magnetic state.", "Sc(Me-amd)Cp2* has a ring that lies on the surface, and holds its Sc by only one carbon, so it's well on the way to splitting.", "In rev-vdW-DF2 2 of 5 starts of Sc(Me-amd)Cp2* didn't stay as they were. The lowest of those became ScH(cyclo[CCHCHCHCH])(Me-amd)(Cp)*, 1.56 eV below the given state, which may be short-lived.", "On PET-MAD 38 of 112 starts of Sc(Me-amd)Cp2* broke up, so it may split as it lands. Its state is only the lowest that stayed whole.", "The layer alone has a moment in r²SCAN+rVV10 that differs from rev-vdW-DF2's by over 2 μB, so that energy may include the slab's own magnetism."]}, "run_times": ["a search for a fragment's layers with the learned potential PET-MAD (147 atoms): 5,693 s on 16 vCPUs (Intel Xeon).", "anneals by molecular dynamics, and relaxations with a learned potential, and not DFT (133 atoms): 142 s on one shared H100.", "relaxations with a learned potential, and not DFT (133 atoms): 1 s on one shared H100.", "rev-vdW-DF2 relaxation of a slab in our DFT code, 4 runs (133 atoms): 259 to 1,219 s each on 16 vCPUs (AMD EPYC, Intel Xeon).", "rev-vdW-DF2 single point on a slab in our DFT code, with a search for lower electronic states, 4 runs (133 to 169 atoms): 47 to 2,907 s each on 16 vCPUs (AMD EPYC, Intel Xeon).", "a search for a fragment's poses with the learned potential PET-MAD (169 atoms): 4,027 s on 16 vCPUs (Intel Xeon).", "a search for a step's saddles with the learned potential PET-MAD, 2 runs (169 atoms): 4,227 to 7,422 s each on 16 vCPUs (AMD EPYC).", "rev-vdW-DF2 search for a saddle and its ends in our DFT code, with the learned potential PET-MAD choosing the steps, 2 runs (169 atoms): 10,846 to 27,947 s each on 16 vCPUs (AMD EPYC, Intel Xeon).", "r²SCAN+rVV10 single point on a slab in our DFT code, with a search for lower electronic states, 2 runs (133 atoms): 312 to 2,704 s each on 16 vCPUs (Intel Xeon).", "optB88-vdW single point on a slab in our DFT code, with a search for lower electronic states, 2 runs (133 to 169 atoms): 69 to 3,196 s each on 16 vCPUs (AMD EPYC, Intel Xeon).", "RPBE single point on a slab in our DFT code, with a search for lower electronic states, 2 runs (133 to 169 atoms): 69 to 1,935 s each on 16 vCPUs (AMD EPYC, Intel Xeon).", "rev-vdW-DF2 relaxation of a held top in our DFT code, with the learned potential PET-MAD choosing the steps (169 atoms): 2,034 s on 16 vCPUs (AMD EPYC 9755).", "a single point in our DFT code, with no result as it passed its time limit: 10,804 s on 16 vCPUs (Intel Xeon).", "r²SCAN+rVV10 single point on a slab in our DFT code, with a search for lower electronic states (169 atoms): 3,181 s on 32 vCPUs (AMD EPYC).", "rev-vdW-DF2 force constants of an adsorbate by finite differences in our DFT code, 6 runs (169 atoms): 3,326 to 6,519 s each on 16 vCPUs (AMD EPYC, Intel Xeon)."]}